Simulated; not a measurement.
{"formula": "RaGdAgSe3", "space_group": "Cmcm", "property": "electric field gradients and quadrupole couplings", "method": {"name": "r²SCAN+rVV10", "program": "dft", "known_error": "In our tests on 74 crystals, none a known magnet or with a U, 83 quadrupole couplings lay typically 10% from the measured ones, but small ones can be far off, and in four salts with nearly degenerate d orbitals Fe's Mössbauer splittings were mostly 1.6 to 3 times too large."}, "notes": ["The gradients are for atoms at rest. Vzz is the tensor's principal value of largest size. A coupling is the size of eQVzz/h, for the isotope's tabulated quadrupole moment Q (Stone, IAEA, INDC(NDS)-0833, 2021). A site's number counts its element's sites in the structure's order.", "Spin–orbit coupling is left out, which can move the gradients at and beside Gd. In our tests it moved some heavy elements' by next to nothing, and Bi's in Bi₂Se₃ by over half.", "The gradient at Gd is less sure than the known error says: in our tests on three metals, Gd's was 0.4 to 1.6 times the measured one.", "We haven't compared a gradient at Ra with measurement, so the known error doesn't cover it.", "The gradients are those of the magnetic state, whose order, uneven filling of the orbitals or slight distortion can give a site a gradient or an asymmetry that the structure's symmetry forbids. Where it makes a site's atoms differ, the largest is given. An NQR line leaves out the hyperfine field of that order, which would split it.", "The remaining notes are on the crystal's structure and ground state.", "Nearly all the compounds of Ra from which the hull is built are copies of like elements' compounds, so a missing competing phase is likelier than usual.", "The gap in r²SCAN+rVV10 is typically 20 to 30% too narrow, by our tests.", "r²SCAN+rVV10 can choose the wrong magnetic order, or give one to a crystal that really has none."], "values": {"sites": {"Ag": {"Vzz_1e21_V_per_m2": -2.26, "asymmetry": 0.59}, "Ra": {"Vzz_1e21_V_per_m2": 3.09, "asymmetry": 0.07}, "Gd": {"Vzz_1e21_V_per_m2": 5.01, "asymmetry": 0.17, "Vzz_axis": "at 62° to its shortest bond (to Se)", "isotope": "155Gd", "quadrupole_coupling_size_MHz": 154, "highest_NQR_line_MHz": 77.4}, "Se1": {"Vzz_1e21_V_per_m2": -8.81, "asymmetry": 0.41}, "Se2": {"Vzz_1e21_V_per_m2": 10.5, "asymmetry": 0.21}}}, "structure": {"cell": {"a": 4.312, "b": 14.391, "c": 10.788}, "sites": [["Ag", "4c", 0, 0.4673, 0.25], ["Ra", "4c", 0, 0.7487, 0.25], ["Gd", "4a", 0, 0, 0], ["Se", "4c", 0, 0.0741, 0.25], ["Se", "8f", 0, 0.3652, 0.049]], "relaxed_in": "r²SCAN+rVV10", "starting_structure": "a guess, made by putting other elements into another crystal's structure, with its cell estimated from like compounds, by learned potentials and a fit to DFT's volumes"}, "ground_state": {"method": "r²SCAN+rVV10", "program": "dft", "energy_above_hull_meV_per_atom": 0, "magnetic_order": "antiferromagnetic"}, "run_times": {"this_property": ["r²SCAN+rVV10 single point with electric field gradients (24 atoms, 72 k-points, spin-polarised): 2.5 min on 16 vCPUs (Intel Xeon)."]}}